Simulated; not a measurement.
{"formula": "CaCuF6", "space_group": "C2/m", "property": "band gap and magnetic moments under pressure", "method": {"name": "r²SCAN, from cells of slightly less and more volume with the shape and atoms relaxed, at 0 K", "program": "dft", "known_error": "In our tests of r²SCAN on nine mostly stiff crystals without moments, the gap's dE/d ln V was on average 1.0 eV from the measured one and its dE/dP 7 meV per GPa, though a soft crystal's error per GPa can be many times that, and those tests say nothing of a magnet's slopes."}, "notes": ["The remaining notes are on the crystal's structure and ground state.", "r²SCAN can choose the wrong magnetic order, or give one to a crystal that really has none."], "caution": "Some of these results are doubtful; see the notes after them.", "values": {"gap_slope_with_pressure_meV_per_GPa": null, "gap_slope_with_log_volume_eV": null, "least_direct_gap_slope_with_log_volume_eV": null, "log_moment_slope_with_log_volume": 0.31, "hydrostatic_bulk_modulus_GPa": 31.6}, "structure": {"cell": {"a": 6.309, "b": 6.184, "c": 5.262, "beta": 111.89}, "sites": [["Ca", "2a", 0, 0, 0], ["Cu", "2d", 0, 0.5, 0.5], ["F", "4i", 0.2214, 0, 0.493], ["F", "8j", 0.1004, 0.3005, 0.7841]], "relaxed_in": "r²SCAN", "starting_structure": "a calculated one from the Alexandria database"}, "ground_state": {"method": "r²SCAN", "program": "dft", "energy_above_hull_meV_per_atom": 62, "band_gap_eV": 0.45, "magnetic_order": "antiferromagnetic"}, "notes_on_the_results": {"notes": ["With 2% less and more volume (steps of 0.02 in ln V), and the shape and atoms relaxed, in the same magnetic order, the pressure changes by +0.76 and −0.50 GPa, which is a bulk modulus of 31.6 GPa. Each 1% of volume changes a by 1.32%, b by −0.58% and c by 0.61%, and the angles too.", "The r²SCAN gap changes by −63 meV when squeezed and by +54 meV when stretched. Those make no single slope. The squeezed side alone gives a dE/d ln V of 3.13 eV and the stretched side 2.69, and neither counts as a result.", "The least direct gap changes by −69 meV when squeezed and by +35 meV when stretched. Those make no single slope. The squeezed side alone gives a dE/d ln V of 3.47 eV and the stretched side 1.73, and neither counts as a result.", "The integral of the spin density's size, which is 0.15 μB per atom, changes by −0.62% when squeezed and by +0.63% when stretched, so d ln m/d ln V is 0.31.", "In this method a strain lowers the structure's energy, so it is mechanically unstable, and these results are for it with its symmetry kept.", "The remaining notes are on the crystal's structure and ground state.", "Without a U, the gap in r²SCAN of a compound with moments on an open d shell can be several times too narrow."]}, "run_times": {"this_property": ["r²SCAN relaxation in a fixed cell, 9 runs (16 atoms, 210 k-points, spin-polarised): from 10 s (3 steps) to 19 s (5 steps) on 16 vCPUs (AMD EPYC), summing to 2.4 min.", "r²SCAN single point with band energies, 3 runs (16 atoms, 210 k-points, bands at 56 k-points, spin-polarised): 13 to 15 s each on 16 vCPUs, summing to 41 s.", "Together these used 49 vCPU-minutes."]}}